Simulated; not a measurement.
{"material": "amorphous SiO₂/largely crystalline HfO₂ with an oxide layer of 75% Ti and 25% C", "family": "dipole layers between amorphous silica and largely crystalline hafnia", "design": {"dopant": "Ti", "codopant": "C", "share": 25}, "added_cations_1e14_per_cm2": {"C": 1.81, "Ti": 5.44}, "method": "Learned potentials made this structure. NEP89 quenched the two films, and PET-MAD relaxed them, and then, with every mass set to 25 u, melted the middle of the stack at 5000 K, held it at 3200 K for 4.5 ps, cooled it to 1400 K in 9 ps and then to 100 K, and relaxed it. r²SCAN at 500 eV (PAW, Γ point, dipole correction) then relaxed it for up to 12 steps, towards 0.12 eV/Å. Atoms tagged 0 stayed where the potentials put them, and those tagged 2 moved as one body. The undoped stacks' and crystalline oxides' values were calculated beforehand in the DFT code, with the same PAW files. A threshold shift is the vacuum step of a blank, which is the same stack with a layer of HfO₂, less this stack's. In trials with C alone, no chain of bonds joined the silica to the hafnia in 12 of 16 cells. The shift of such a cell is that of two separate faces with the oxide between them, and not of a bonded gate stack. About half of the carbon was free CO₂.", "check_against_measurements": "This method missed its check: for six elements, differences between mean shifts were 0.32 V off, where 0.25 was allowed and predicting no change gives 0.44. That supports a large change's direction, and not its size. The other quantities are unchecked. No measured shift was compared for C. Measured with Ti alone, in other stacks: about +0.25 V for 1 nm of its oxide (Maeng et al., Applied Physics Letters 96, 082905, 2010).", "limits": "There is no silicon channel, gate metal or fixed charge, and the layer was put at the interface by hand. The potentials have no explicit long-range electrostatics. PET-MAD's energies favour large dipoles more than r²SCAN's do, so it probably exaggerates differences between layers. The slab's free faces can set its gap. The melt's height is fixed by an assumed volume for each oxide, which the added thickness mostly repeats.", "note": "This is one small glass. Its step scatters from glass to glass by 0.6 to 1.2 V, depending on the layer, so only the mean of many is a prediction. A state's shares are as the DFT code divides it among the atoms, and another division would give other shares.", "zero_of_the_shifts": "The blank only adds HfO₂ to HfO₂, which should shift nothing, yet its vacuum step lies 0.26 ± 0.05 V from that of the stack with no layer, for an unknown cause. So the zero of these shifts is unsure by about that much, and those from the blank were mostly more negative than the measured ones. This layer's mean shift is negative from the blank and positive from the stack with no layer, so the calculation doesn't show which way it moves a threshold.", "threshold_shift_of_all_cells_V": {"mean": -0.143, "standard_error": 0.059, "cells": 124, "mean_from_the_stack_with_no_layer": 0.131}, "r2SCAN": {"vacuum_step_hafnia_less_silica_eV": -0.634, "slab_gap_eV": 2.797, "highest_filled_state_shares": {"Si": 0.0, "O": 0.95, "Hf": 0.05, "Ti": 0.0, "C": 0.0}, "lowest_empty_state_shares": {"Si": 0.01, "O": 0.2, "Hf": 0.02, "Ti": 0.77, "C": 0.0}, "threshold_shift_V": -0.606, "largest_force_left_eV_per_angstrom": 0.115, "dopants": {"C": {"effective_coordination_number": 2.43, "oxygen_bond_angstrom": 1.219, "share_of_its_oxygens_on_Si": 0.0, "share_of_its_oxygens_on_Hf": 0.6}, "Ti": {"effective_coordination_number": 4.15, "oxygen_bond_angstrom": 1.869, "share_of_its_oxygens_on_Si": 0.43, "share_of_its_oxygens_on_Hf": 0.61}}, "Si_O_Si_bridges": 43, "oxygens_on_one_Si": 10, "O_O_bonds": 0}, "structure_from_the_learned_potentials": {"cell_angstrom": [10.5, 10.5, 29.0], "elements": "Si Si O O O O Si Si O Si Si Si O O Si O O O O O Si Si Si O Si Si O O Si Si O Si O O O O O Si Si O O O O O O O O O O O Si O Si O O O Si O O O Si O O O O O O O O Si Si O O O O O Hf Hf Hf O O O Hf O O O O O Hf O Hf O Hf O O O O Hf O O Hf O Hf Hf Hf O O Hf Hf O Hf O O O O O Hf O O O O O Hf Hf Hf O Hf O Hf O O O O O O Hf O O O O O Hf O Hf O O O O O Ti Ti O Ti O Ti O O O C C O O Ti O Ti O O O", "tags": "111011101000100000101010100111110001000011100110010010100101111001100101112111111212122221212121122212221112112222121112212121122211112222221121111111111111111111111111", "positions_angstrom": [[4.104, 8.749, 12.387], [8.21, 0.958, 9.106], [1.877, 5.734, 9.471], [2.651, 1.291, 7.127], [5.498, 9.486, 12.767], [5.905, 7.737, 14.794], [3.228, 10.197, 14.779], [8.625, 1.405, 6.017], [7.212, 6.417, 12.346], [2.862, 2.906, 7.057], [1.826, 6.92, 8.41], [10.411, 3.842, 5.968], [2.209, 10.038, 16.043], [6.499, 3.457, 7.291], [7.624, 4.631, 7.335], [4.256, 3.054, 6.136], [7.015, 5.874, 6.511], [8.949, 10.359, 5.595], [8.187, 8.726, 12.935], [7.37, 8.236, 5.469], [0.194, 0.411, 11.03], [3.783, 0.12, 7.164], [2.711, 4.405, 9.829], [3.461, 9.398, 6.133], [8.055, 7.616, 11.673], [7.291, 8.768, 8.675], [8.755, 1.414, 7.661], [7.505, 4.015, 13.852], [0.281, 3.393, 11.402], [8.018, 3.812, 10.065], [0.152, 1.832, 11.826], [4.033, 5.616, 12.163], [2.096, 7.242, 5.264], [6.136, 8.044, 7.785], [7.091, 1.838, 5.531], [2.613, 5.44, 12.868], [9.135, 4.276, 6.88], [0.604, 6.722, 5.751], [6.324, 7.329, 6.322], [3.176, 3.6, 8.516], [0.007, 1.47, 15.291], [0.21, 9.766, 12.195], [7.56, 2.29, 9.73], [7.843, 4.937, 8.899], [9.776, 2.42, 5.386], [7.536, 8.08, 10.179], [1.682, 8.336, 9.202], [1.421, 3.504, 6.551], [3.222, 7.095, 7.587], [9.595, 3.795, 10.397], [3.409, 7.758, 6.109], [8.639, 8.682, 7.716], [6.799, 4.892, 12.683], [4.869, 7.239, 5.6], [3.431, 9.309, 11.048], [10.0, 7.893, 5.486], [8.78, 8.806, 6.068], [1.509, 0.259, 10.081], [7.026, 10.352, 8.923], [7.053, 4.137, 11.288], [1.246, 5.121, 13.647], [5.204, 4.885, 13.004], [1.724, 3.48, 10.695], [5.224, 0.85, 6.94], [3.758, 9.966, 8.625], [0.181, 4.41, 12.654], [3.983, 4.886, 10.708], [0.204, 5.249, 5.131], [0.657, 6.54, 7.369], [2.594, 9.594, 9.719], [5.748, 2.313, 6.419], [9.374, 0.355, 10.068], [7.606, 0.632, 14.36], [9.149, 10.487, 17.72], [7.896, 2.459, 23.864], [1.02, 0.813, 18.143], [4.252, 3.803, 16.485], [4.806, 4.298, 19.792], [5.002, 7.529, 19.739], [3.553, 0.437, 18.66], [2.786, 1.138, 14.132], [2.646, 5.964, 23.857], [10.048, 7.92, 19.68], [10.338, 2.462, 23.807], [9.252, 2.428, 19.125], [7.898, 5.958, 23.859], [2.639, 9.463, 23.861], [10.291, 7.715, 21.85], [9.042, 7.711, 23.436], [3.011, 7.679, 16.073], [6.455, 9.459, 22.336], [3.827, 2.511, 20.003], [9.043, 0.708, 23.439], [2.7, 2.415, 16.646], [7.569, 4.206, 22.047], [4.688, 5.645, 16.109], [6.166, 5.91, 20.148], [3.79, 0.71, 23.437], [5.042, 0.709, 21.852], [7.571, 0.707, 22.05], [10.184, 0.609, 19.683], [5.042, 7.708, 21.85], [3.79, 7.712, 23.434], [3.792, 4.211, 23.438], [7.354, 2.638, 18.205], [6.564, 0.779, 18.315], [8.795, 4.352, 18.256], [1.206, 5.964, 22.33], [2.148, 9.641, 18.018], [3.657, 5.953, 20.02], [6.456, 5.958, 22.335], [7.57, 7.71, 22.048], [5.042, 4.21, 21.854], [10.293, 0.71, 21.851], [8.834, 9.61, 20.024], [10.338, 5.963, 23.804], [2.139, 6.233, 18.61], [0.986, 9.48, 20.042], [5.971, 9.397, 20.074], [2.32, 7.714, 22.042], [2.321, 0.714, 22.045], [3.214, 8.031, 18.822], [6.455, 2.456, 22.337], [7.513, 9.25, 18.249], [1.203, 9.464, 22.331], [6.365, 2.577, 20.161], [5.145, 0.86, 19.766], [10.334, 9.464, 23.806], [1.206, 2.462, 22.333], [2.644, 2.463, 23.862], [1.069, 2.122, 20.298], [5.734, 7.906, 17.814], [1.303, 5.866, 16.735], [5.668, 3.732, 17.933], [5.08, 9.459, 23.804], [9.043, 4.208, 23.434], [5.086, 2.459, 23.81], [5.088, 5.963, 23.81], [7.891, 9.46, 23.869], [2.32, 4.212, 22.047], [3.144, 4.322, 18.284], [2.231, 2.381, 18.741], [10.292, 4.208, 21.848], [9.14, 0.015, 15.73], [7.455, 9.372, 16.163], [7.904, 2.365, 16.307], [0.687, 6.591, 14.176], [10.188, 8.874, 15.025], [9.648, 7.223, 11.735], [7.037, 2.428, 14.715], [10.054, 8.376, 13.146], [5.938, 1.91, 12.677], [1.194, 7.394, 15.926], [0.464, 3.746, 18.384], [1.631, 2.145, 15.148], [0.814, 6.27, 20.023], [5.377, 2.689, 15.313], [8.518, 7.575, 18.538], [5.134, 1.829, 11.842], [9.744, 3.592, 18.584], [4.337, 1.753, 11.014], [3.058, 9.041, 13.625], [4.87, 7.413, 16.193], [4.795, 10.114, 15.289], [6.357, 9.51, 14.449], [0.774, 8.047, 17.824], [1.653, 3.948, 14.708], [4.34, 7.185, 12.088]]}, "structure_after_r2SCAN": {"cell_angstrom": [10.5, 10.5, 29.0], "elements": "Si Si O O O O Si Si O Si Si Si O O Si O O O O O Si Si Si O Si Si O O Si Si O Si O O O O O Si Si O O O O O O O O O O O Si O Si O O O Si O O O Si O O O O O O O O Si Si O O O O O Hf Hf Hf O O O Hf O O O O O Hf O Hf O Hf O O O O Hf O O Hf O Hf Hf Hf O O Hf Hf O Hf O O O O O Hf O O O O O Hf Hf Hf O Hf O Hf O O O O O O Hf O O O O O Hf O Hf O O O O O Ti Ti O Ti O Ti O O O C C O O Ti O Ti O O O", "tags": "111011101000100000101010100111110001000011100110010010100101111001100101112111111212122221212121122212221112112222121112212121122211112222221121111111111111111111111111", "positions_angstrom": [[4.134, 8.777, 12.223], [8.202, 0.959, 9.104], [1.889, 5.75, 9.481], [2.651, 1.291, 7.127], [5.531, 9.526, 12.516], [5.722, 7.827, 14.636], [3.302, 10.374, 14.462], [8.625, 1.405, 6.017], [7.194, 6.454, 12.33], [2.862, 2.906, 7.057], [1.826, 6.92, 8.41], [10.411, 3.842, 5.968], [2.211, 10.573, 15.67], [6.499, 3.457, 7.291], [7.624, 4.631, 7.335], [4.256, 3.054, 6.136], [7.015, 5.874, 6.511], [8.949, 10.359, 5.595], [8.185, 8.76, 12.857], [7.37, 8.236, 5.469], [0.186, 0.412, 10.944], [3.783, 0.12, 7.164], [2.685, 4.394, 9.822], [3.461, 9.398, 6.133], [8.042, 7.627, 11.63], [7.291, 8.768, 8.675], [8.755, 1.414, 7.661], [7.468, 4.044, 13.729], [0.264, 3.389, 11.466], [7.986, 3.849, 10.1], [0.104, 1.809, 11.763], [4.021, 5.695, 12.048], [2.096, 7.242, 5.264], [6.136, 8.044, 7.785], [7.091, 1.838, 5.531], [2.558, 5.666, 12.682], [9.135, 4.276, 6.88], [0.604, 6.722, 5.751], [6.324, 7.329, 6.322], [3.176, 3.6, 8.516], [0.026, 1.574, 14.948], [0.269, 9.741, 12.074], [7.619, 2.306, 9.759], [7.843, 4.937, 8.899], [9.776, 2.42, 5.386], [7.51, 8.069, 10.149], [1.64, 8.356, 9.154], [1.421, 3.504, 6.551], [3.222, 7.095, 7.587], [9.517, 3.923, 10.605], [3.409, 7.758, 6.109], [8.639, 8.682, 7.716], [6.721, 4.948, 12.617], [4.869, 7.239, 5.6], [3.312, 9.38, 11.006], [10.0, 7.893, 5.486], [8.78, 8.806, 6.068], [1.465, 0.32, 9.946], [7.026, 10.352, 8.923], [6.889, 4.2, 11.203], [1.379, 5.163, 13.646], [5.136, 5.009, 12.997], [1.661, 3.499, 10.672], [5.224, 0.85, 6.94], [3.758, 9.966, 8.625], [0.325, 4.236, 12.839], [3.986, 4.827, 10.678], [0.204, 5.249, 5.131], [0.657, 6.54, 7.369], [2.535, 9.628, 9.651], [5.748, 2.313, 6.419], [9.349, 0.299, 10.033], [7.497, 0.728, 14.041], [9.023, 10.618, 17.447], [7.723, 2.57, 23.557], [0.897, 0.874, 17.818], [3.923, 4.061, 16.116], [4.648, 4.391, 19.473], [4.86, 7.642, 19.465], [3.404, 0.443, 18.413], [2.892, 1.266, 13.682], [2.473, 6.074, 23.55], [9.884, 8.024, 19.414], [10.164, 2.572, 23.499], [9.055, 2.518, 18.776], [7.725, 6.068, 23.552], [2.466, 9.573, 23.554], [10.118, 7.825, 21.543], [8.869, 7.822, 23.129], [2.67, 8.209, 16.016], [6.282, 9.569, 22.029], [3.69, 2.586, 19.692], [8.87, 0.819, 23.131], [2.714, 2.445, 16.45], [7.396, 4.316, 21.74], [4.211, 6.023, 16.149], [6.01, 6.026, 19.826], [3.616, 0.821, 23.13], [4.869, 0.82, 21.545], [7.398, 0.817, 21.743], [10.043, 0.717, 19.364], [4.869, 7.819, 21.542], [3.617, 7.822, 23.126], [3.619, 4.322, 23.131], [7.106, 2.795, 17.879], [6.394, 0.894, 17.997], [8.633, 4.382, 17.769], [1.033, 6.074, 22.023], [2.051, 9.716, 17.63], [3.521, 6.054, 19.767], [6.283, 6.068, 22.028], [7.397, 7.821, 21.741], [4.869, 4.32, 21.546], [10.12, 0.821, 21.544], [8.668, 9.727, 19.724], [10.166, 6.074, 23.496], [2.031, 6.322, 18.393], [0.818, 9.582, 19.754], [5.846, 9.507, 19.806], [2.147, 7.825, 21.735], [2.148, 0.824, 21.738], [3.064, 8.126, 18.572], [6.282, 2.567, 22.03], [7.399, 9.382, 17.99], [1.03, 9.574, 22.024], [6.214, 2.707, 19.822], [4.996, 0.943, 19.46], [10.161, 9.574, 23.499], [1.033, 2.573, 22.026], [2.472, 2.573, 23.555], [0.886, 2.24, 19.981], [5.582, 8.173, 17.542], [1.27, 5.975, 16.507], [5.472, 3.933, 17.592], [4.908, 9.569, 23.497], [8.87, 4.318, 23.127], [4.914, 2.569, 23.503], [4.915, 6.073, 23.502], [7.718, 9.57, 23.562], [2.148, 4.323, 21.74], [2.944, 4.405, 18.04], [2.086, 2.452, 18.457], [10.119, 4.319, 21.541], [9.014, 0.275, 15.488], [7.439, 9.447, 15.853], [7.843, 2.258, 16.035], [0.654, 6.617, 14.053], [10.145, 8.993, 14.858], [9.621, 7.219, 11.668], [6.862, 2.48, 14.51], [10.083, 8.388, 13.049], [5.684, 2.017, 12.522], [0.96, 7.517, 15.788], [0.288, 3.746, 17.946], [1.731, 2.022, 14.928], [0.653, 6.362, 19.742], [5.255, 2.933, 15.123], [8.346, 7.679, 18.265], [5.051, 1.872, 11.558], [9.565, 3.615, 18.156], [4.422, 1.73, 10.603], [3.137, 9.052, 13.506], [4.615, 7.742, 16.018], [4.828, 10.26, 15.052], [6.388, 9.542, 14.212], [0.554, 8.181, 17.577], [2.117, 4.101, 14.68], [4.392, 7.235, 11.832]]}, "run_times": ["melt and quench of 2 cells with the learned potential PET-MAD, 64 runs (168 atoms): 2,254 to 6,858 s each on 4 vCPUs (AMD EPYC, Intel Xeon).", "r²SCAN relaxation, 124 runs (168 atoms): 97 to 1,110 s each on 16 vCPUs (AMD EPYC, Intel Xeon).", "HSE06 single point, 4 runs (168 atoms): 434 to 783 s each on 16 vCPUs (AMD EPYC, Intel Xeon)."]}